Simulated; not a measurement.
{"formula": "Cu2HgSnTe3Se", "space_group": "Cm", "property": "a calculation that gave no result", "of": {"calculation": "the electrons' response", "settings": {"functional": "hse06"}}, "method": {"name": "the electrons' response in HSE06, for the crystal as relaxed in r²SCAN+rVV10", "program": "dft"}, "notes": ["The remaining notes are on the crystal's structure and ground state.", "The ground state's two gaps alone don't show whether spin–orbit coupling has inverted the bands.", "r²SCAN+rVV10 puts Cu's and Ag's filled d levels too high, so such a compound's gap is typically 0.6 to 1.1 eV too narrow, and can close."], "structure": {"cell": {"a": 8.655, "b": 8.669, "c": 7.407, "beta": 125.39}, "sites": [["Cu", "4b", 0, 0.2369, 0], ["Hg", "2a", 0.4895, 0, 0.4827], ["Sn", "2a", 0.0054, 0, 0.4811], ["Te", "2a", 0.6091, 0, 0.2001], ["Te", "4b", 0.1389, 0.2472, 0.775], ["Se", "2a", 0.1045, 0, 0.2092]], "relaxed_in": "r²SCAN+rVV10", "starting_structure": "a calculated one from the Open Quantum Materials Database"}, "ground_state": {"method": "r²SCAN+rVV10", "program": "dft", "energy_above_hull_meV_per_atom": 16, "magnetic_order": "none"}, "notes_on_the_results": {"notes": ["The hybrid's run starts from a semilocal one with whole bands filled, and that did not reach self-consistency, as can happen where it has no gap."]}, "run_times": {"this_calculation": ["HSE06 single point (8 atoms, 32 k-points): 30 s on 16 vCPUs (AMD EPYC).", "HSE06 DFPT permittivity and Born charges with their ground state, with its SCF unconverged, 2 runs (8 atoms, 32 k-points): 24 to 40 s each on 16 vCPUs (AMD EPYC).", "Together these used 25 vCPU-minutes."]}}